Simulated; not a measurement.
{"material": "amorphous W₅₀Ir₄₀Au₁₀", "nominal_atomic_percent": {"Au": 10.0, "Ir": 40.0, "W": 50.0}, "how_its_cells_were_made": "The learned potential PET-MAD-S 1.6 cooled 6 melts of about 100 atoms (starting temperature 2600 to 2900 K) at 21 to 190 K/ps, with its pressure corrected to DFT's, to 45% of their starting temperature, and then to 300 K in a few ps. VASP, in r²SCAN at one k-point, without spin, then relaxed each glass's atoms and volume at 0 K. So fast a quench leaves more disorder than a real glass has, and the composition may really crystallise or unmix.", "cell": "Number 3 of 6. One cell's values scatter about the glass's.", "atoms_in_the_cell": {"Au": 10, "Ir": 40, "W": 50}, "structure": {"method": "A learned potential's quench, relaxed in r²SCAN by VASP.", "cubic_cell_side_angstrom": 11.686, "positions_angstrom": {"Au": [[4.2, 0.46, 2.29], [11.4, 3.99, 4.53], [6.28, 3.19, 4.7], [10.65, 4.41, 11.34], [9.93, 6.09, 5.51], [8.52, 4.43, 3.74], [4.71, 9.63, 0.94], [7.68, 9.39, 0.4], [1.35, 1.36, 5.1], [6.11, 7.53, 10.8]], "Ir": [[1.56, 4.7, 9.36], [11.67, 7.71, 6.9], [4.33, 8.23, 8.76], [5.18, 7.37, 6.35], [10.92, 6.55, 9.51], [5.23, 11.58, 4.77], [3.93, 1.0, 6.84], [2.66, 8.99, 10.76], [9.45, 0.27, 6.49], [0.81, 4.15, 1.73], [2.62, 10.59, 5.81], [11.37, 8.71, 1.95], [3.54, 5.69, 7.91], [7.6, 6.61, 1.2], [8.82, 6.63, 7.92], [9.35, 9.24, 7.04], [1.86, 1.54, 2.52], [4.75, 4.41, 2.74], [1.63, 5.94, 5.62], [8.42, 1.25, 1.26], [4.84, 3.92, 9.78], [0.12, 2.51, 9.15], [6.93, 8.44, 8.22], [5.05, 7.17, 1.77], [5.68, 10.31, 9.81], [9.56, 10.68, 3.12], [2.72, 4.06, 11.6], [7.11, 3.48, 8.41], [3.5, 0.06, 11.16], [1.07, 9.76, 8.35], [2.78, 5.92, 1.77], [6.77, 11.02, 2.59], [9.74, 6.67, 2.82], [8.12, 11.6, 10.51], [11.06, 0.72, 1.76], [7.09, 5.24, 6.25], [9.68, 4.14, 8.73], [1.23, 8.47, 4.48], [0.77, 0.08, 10.21], [10.42, 1.46, 4.21]], "W": [[8.67, 3.08, 6.22], [2.36, 4.16, 3.78], [7.72, 7.73, 5.67], [7.8, 8.54, 3.0], [7.6, 10.94, 8.12], [3.57, 6.38, 10.67], [7.96, 1.1, 4.12], [8.97, 1.67, 8.62], [1.36, 0.68, 7.71], [6.3, 6.29, 3.88], [5.24, 10.18, 6.97], [6.1, 0.25, 0.26], [1.15, 2.02, 0.13], [10.24, 8.69, 4.5], [5.56, 8.99, 4.19], [9.14, 8.63, 9.74], [0.98, 6.5, 11.59], [8.23, 5.63, 10.33], [9.93, 7.22, 0.23], [8.13, 4.11, 1.03], [2.22, 3.42, 6.83], [10.23, 1.59, 10.98], [11.56, 10.62, 6.16], [2.85, 2.17, 9.37], [10.41, 10.94, 8.96], [5.54, 1.21, 9.17], [0.56, 10.92, 3.51], [10.34, 3.06, 2.12], [11.65, 5.0, 7.41], [4.82, 3.33, 7.19], [3.36, 10.87, 8.74], [6.09, 5.94, 8.54], [7.71, 10.42, 5.19], [4.42, 2.34, 0.23], [3.82, 2.21, 4.4], [7.12, 2.6, 10.87], [11.08, 2.34, 6.73], [2.69, 8.19, 6.67], [2.16, 8.38, 1.57], [4.28, 5.09, 5.4], [3.16, 9.97, 3.4], [10.08, 10.62, 0.26], [0.56, 6.4, 3.14], [1.49, 10.9, 0.98], [3.57, 7.22, 3.97], [5.67, 5.0, 0.38], [6.26, 2.43, 2.08], [0.05, 9.04, 10.7], [6.67, 1.2, 6.67], [1.67, 7.32, 9.0]]}}, "density": {"method": "The volume that VASP's r²SCAN gave after the learned potential's quench.", "known_error": "Against 31 measured amorphous metals it was 3% high on average, and its root-mean-square error in a change was 9%.", "g_per_cm3": 19.6}, "resistivity": {"method": "Calculated by the Kubo–Greenwood formula, in r²SCAN without spin, by our plane-wave PAW DFT code, at 500 eV on a shifted 3×3×3 mesh. The formula's delta function is broadened to a half-width of 0.1 eV at 1/e of its height. The conductivity is averaged over the axes. The structure is VASP's relaxed one, with no thermal motion, so the temperature enters only by the Fermi function. Spin–orbit coupling, localisation beyond the cell, and a real sample's impurities, voids and surfaces are left out.", "known_error": "It narrowly missed our bar on 93 measured amorphous metals with under 40% of Mn, Fe and Co. It was about 10% low on average, and the root-mean-square error of the logarithm was 26% (32% among films), against 53% for one constant. By a split made afterwards, the 71 that are based on transition metals give 21% against 28%, with 83% of clearly different pairs in the right order, where our bar is 85%. All ten that measure over 300 µΩ cm came out at 0.4 to 0.7 of that. Only one of the 93 held nitrogen, and none was a boride or phosphide of an early transition metal.", "cautions": ["Some of these results are doubtful; see the notes after them."], "at_300_k_microohm_cm": 185.0, "at_other_broadenings_microohm_cm": {"0.05 eV": 202.0, "0.2 eV": 174.0, "0.4 eV": 155.0}, "notes_on_the_results": {"cautions": ["In this cell, the program found no broadening at which the conductivity is level at 300 K.", "Among the checked alloys that were calculated at 100 to 200 µΩ cm, one constant did as well as this method (22%), so a small difference from another such alloy may not be real."]}}, "density_of_states": {"method": "Our sums over the same levels, in r²SCAN without spin, by our plane-wave PAW DFT code, each broadened by exp(−x²/s²) with s = 0.15 eV, and counting both spins.", "known_error": "It wasn't checked against measurements. A measured Sommerfeld coefficient is larger than the bare one, by the electrons' coupling to vibrations and spins.", "at_the_fermi_level_per_ev_and_atom": 0.6}, "run_times": ["r²SCAN ground state and Kubo–Greenwood sums in our DFT code (100 atoms): 383 s on 16 vCPUs (AMD EPYC)."]}